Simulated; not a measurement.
{"subject": "Segregation of B as an interstitial to the Σ9 (221)[1-10] symmetric tilt boundary of NiAl (CsCl type)", "series": ["Guests as interstitials at the Σ9 (221)[1-10] symmetric tilt boundary of NiAl (CsCl type), in which the guest changes", "B as an interstitial at the grain boundaries of NiAl (CsCl type), in which the boundary changes"], "method": "Plane-wave PAW r²SCAN, at a cutoff of 480 eV, with no spin–orbit coupling, zero-point energy or entropy. The periodic cell has 168 sites and one guest for every 0.74 nm² of the boundary, 8.6 Å from its images. Its size is fixed, and its second boundary, whose atoms are held, is 13.9 Å away. The learned potential PET-MAD proposed forms at the boundary from 66 starts. r²SCAN relaxed 6 of those forms, mostly the likeliest to be lowest. The perfect crystal, in a cell of 128 sites, was searched likewise. Throughout, the perfect crystal included, the guest is an added atom. It may prefer another sort of site, which isn't compared here. A guest beside a vacancy wasn't tried, and a large one may lie lower there. Relaxations ran to 0.015 eV/Å, looser than the program's default, on 5 k-points with a Gaussian smearing of 0.25 eV. Each energy is a single point on 30 k-points, at a smearing of 0.15 eV, with a search for lower electronic states, extrapolated to no smearing. In those the program solves a few k-points and interpolates to the rest, which isn't its default, and the search's trials take a coarser mesh. The other cells' meshes are about as dense. The other methods are such single points on r²SCAN's lowest structures, scaled to their own volume of NiAl: PBEsol (360 eV, lengths × 0.9993) and RPBE (360 eV, lengths × 1.0186). Neighbours are an element's atoms up to 1.25 times as far as its nearest. A Bader charge is left out where the program warned that the basins are ill-defined. A segregation energy is a form's energy less that of the guest's lowest form in the perfect crystal, so a negative one means that the boundary binds it. Whether the guest would dissolve or precipitate isn't tested.", "known_errors": "In our tests on 6 cases in conducting compounds, twice the area moved the lowest segregation energy by 0.03 eV on average (3% of the mean size, and at most 0.05 eV), and the change in the work of separation by 0.02 eV on average (2% of the mean size, and at most 0.03 eV). Harder searches on other potentials found a form over 0.05 eV lower, in the bulk or at the boundary, in 1 of 20 random cases, and on the faces in 1 of 20. The wider cells were of NiAl, RuAl and TiN, the searches were in those, ZrN and TaN, and neither had a silicide or an antisite. An added guest in a conducting compound has many forms. ", "lab_check": "Too few measurements could be compared to pass or fail our segregation energies in conducting compounds. Against the only one, a loosely measured free energy in NiAl, r²SCAN bound the guest too strongly, by 438% of the measured size.", "clean_boundary": {"method": "r²SCAN", "crystal": "CsCl type", "sigma": 9, "disorientation_deg": 38.94, "energy_J_m2": 1.198, "excess_volume_A": 0.5, "roomiest_hole_radius_A": 2.11, "roomiest_hole_radius_in_the_bulk_A": 1.6, "repeat_in_coincidence_cells": 1, "found_by": "A search of 5,180 trials on interatomic potentials, ranked by the learned PET-MAD, varied the grains' slide, the boundary's number of atoms and its repeat, at the crystal's composition. r²SCAN relaxed the lowest candidates, and this is the lowest of those that ended soundly, or the simplest that ties with it. Another form lies within 3% of its energy."}, "in_the_perfect_crystal": [{"form": "interstitial", "r²SCAN": {"nearest_site_of_the_clean_cell_A": 1.43, "guest_to_neighbours_A": {"Ni": [1.79, 1.79], "Al": [2.13, 2.13, 2.13, 2.13]}, "guest_Voronoi_volume_A3": 8.1, "largest_move_of_the_host_A": 0.36, "guest_Bader_charge_e": -1.79}}], "at_the_boundary": [{"form": "interstitial, 4.0 Å from the plane", "such_places_per_nm2": 4.06, "r²SCAN": {"nearest_site_of_the_clean_cell_A": 1.34, "guest_to_neighbours_A": {"Ni": [1.96, 1.98, 2.17, 2.18], "Al": [2.12, 2.31, 2.31]}, "guest_Voronoi_volume_A3": 8.5, "largest_move_of_the_host_A": 0.82, "segregation_energy_eV": -1.97}}, {"form": "interstitial, 1.2 Å from the plane", "such_places_per_nm2": 4.06, "r²SCAN": {"nearest_site_of_the_clean_cell_A": 1.73, "guest_to_neighbours_A": {"Al": [2.15, 2.19, 2.36, 2.36, 2.37], "Ni": [2.23, 2.24, 2.5, 2.53]}, "guest_Voronoi_volume_A3": 10.0, "largest_move_of_the_host_A": 0.43, "guest_Bader_charge_e": -1.88, "segregation_energy_eV": -1.82}}, {"form": "interstitial, 2.5 Å from the plane", "such_places_per_nm2": 4.06, "r²SCAN": {"nearest_site_of_the_clean_cell_A": 1.02, "guest_to_neighbours_A": {"Ni": [1.89, 2.02, 2.05, 2.09, 2.14], "Al": [2.11, 2.52, 2.63]}, "guest_Voronoi_volume_A3": 8.3, "largest_move_of_the_host_A": 1.14, "segregation_energy_eV": -1.63}}, {"form": "interstitial, 2.4 Å from the plane", "such_places_per_nm2": 4.06, "r²SCAN": {"nearest_site_of_the_clean_cell_A": 1.38, "guest_to_neighbours_A": {"Ni": [1.86, 2.21, 2.22, 2.22, 2.23], "Al": [2.04, 2.21]}, "guest_Voronoi_volume_A3": 8.7, "largest_move_of_the_host_A": 0.59, "guest_Bader_charge_e": -1.16, "segregation_energy_eV": -1.58}}, {"form": "interstitial, 1.1 Å from the plane", "such_places_per_nm2": 8.13, "r²SCAN": {"nearest_site_of_the_clean_cell_A": 1.68, "guest_to_neighbours_A": {"Ni": [2.05, 2.19, 2.21], "Al": [2.1, 2.13, 2.21, 2.35]}, "guest_Voronoi_volume_A3": 9.4, "largest_move_of_the_host_A": 0.42, "guest_Bader_charge_e": -1.8, "segregation_energy_eV": -1.47}}], "lowest_form": {"segregation_energy_eV": {"r²SCAN": -1.97, "PBEsol": -1.93, "RPBE": -1.66}, "agreement": "The methods agree on the sign. In r²SCAN, PBEsol and RPBE the boundary binds the guest. They span 0.31 eV, or 16% of the largest."}, "cohesion": {"method": "The cell is parted at a weak cut, though not the weakest, by 13 Å of vacuum, with a dipole correction, and relaxed. The change in the work of separation is the guest's energy on the faces less that in its lowest form at the boundary (Rice and Wang's measure), so a positive one strengthens it and a negative one embrittles it. This is ideal brittle parting, with no plasticity, and it matters only as far as the guest gathers there. r²SCAN relaxed 6 of the potential's forms on the faces.", "lab_check": "Too few measurements could be compared to pass or fail our changes to cohesion in conducting compounds. r²SCAN had the right sign for 0 of 2 guests that mechanical tests find to strengthen NiAl's boundaries, or for 2 of 2 with the guest left where the cut finds it. No other compound was checked.", "doubts": ["Some of these results are doubtful; see the notes after them."], "with_the_guest_in_its_lowest_form_on_or_just_under_either_face": {"form": "added, 1.6 Å beneath the outermost plane of a face that ends in Ni, on a site of Al, whose atom it has pushed out", "r²SCAN": {"site_without_the_guest": {"neighbours": "6 Ni at a mean 2.38 Å and 5 Al at a mean 2.90 Å", "Voronoi_volume_A3": 14.6}, "guest_off_that_site_A": 0.56, "guest_to_neighbours_A": {"Ni": [1.95, 1.95, 1.95, 2.0, 2.13, 2.13], "Al": [2.63, 2.73, 2.73, 2.73]}, "guest_Voronoi_volume_A3": 8.0, "largest_move_of_the_host_but_for_the_pushed_atom_A": 1.79, "guest_Bader_charge_e": -0.25, "change_in_work_function_eV": -0.03, "segregation_energy_eV": -4.1}, "change_in_work_of_separation_eV_per_guest": {"r²SCAN": -2.13, "PBEsol": -2.09, "RPBE": -1.73}, "at_this_coverage": {"r²SCAN": {"J_m2": -0.46, "percent_of_the_clean_work": -11.4}}, "agreement": "The methods agree on the sign. In r²SCAN, PBEsol and RPBE it lowers the work of this parting, which may not be the easiest. They span 0.40 eV, or 19% of the largest."}, "with_the_guest_left_where_that_cut_finds_it": "That cut misses the guest, which stays 1.1 Å under a face.", "notes_on_the_results": {"doubts": ["A form that counts on the faces moves three or more of the host's atoms by over 0.6 Å in this narrow cell, so its energy may depend on the coverage. "]}}, "structure": {"about": "The lowest form at the boundary, relaxed in r²SCAN, in Å, from the guest outwards. The boundary is normal to z.", "cell": [[6.075, 6.075, 0.0], [-6.075, 6.075, 0.0], [0.0, 0.0, 27.729]], "atoms": "B 0.00 0.00 0.00; Ni 0.00 1.14 1.60; Ni 0.00 -1.91 0.55; Al 0.00 0.36 -2.08; Ni -1.62 1.39 -0.41; Ni 1.63 1.39 -0.41; Al -1.99 -0.40 1.09; Al 1.99 -0.40 1.09; Ni -1.88 -1.05 -1.26; Ni 1.89 -1.05 -1.26; Al 0.00 -2.55 -1.73; Al 0.00 3.11 0.06; Al 0.00 -1.05 2.93; Al -2.03 2.38 1.92; Al 2.03 2.38 1.92; Ni -2.12 1.13 -2.80; Ni 2.12 1.13 -2.80; Al -2.09 -3.15 -0.02; Al 2.09 -3.15 -0.02; Ni 0.00 2.78 -2.71; Ni -2.00 0.33 3.40; Ni 2.01 0.33 3.40; Ni -2.01 -2.44 2.40; Ni 2.02 -2.44 2.40; Al -3.98 0.44 -1.25; Al 3.98 0.44 -1.25; Al 0.00 1.67 3.91; Al 0.00 -3.82 2.01; Ni -4.02 -1.57 0.51; Ni 4.02 -1.57 0.51; Al -2.00 -1.06 -3.73; Al 2.00 -1.06 -3.73; Ni -4.02 0.98 1.44; Ni 4.02 0.98 1.44; Ni 0.00 3.70 2.48; Al -2.02 3.63 -1.70; Al 2.03 3.63 -1.70; Ni 0.00 -4.54 -0.31; Al 0.00 1.07 -4.53; Ni -2.03 -3.29 -2.72; Ni 2.03 -3.29 -2.72; Al -4.03 -1.04 2.92; Al 4.03 -1.04 2.92; Ni 0.00 5.11 -1.28; Ni 0.00 -0.39 5.32; Al 0.00 -3.18 -4.29; Ni 0.00 -3.08 4.37; Al -2.02 -1.71 4.78; Al 2.02 -1.71 4.78; Al -2.03 2.95 -4.27; Al 2.03 2.95 -4.27; Ni 0.00 -4.96 -2.73; Ni -2.04 3.02 4.37; Ni 2.04 3.02 4.37; Ni 0.00 -1.14 -5.62; Al 0.00 5.70 1.07; Al -4.04 1.64 3.85; Al 4.05 1.64 3.85; Al -4.06 0.96 -4.34; Al 4.06 0.96 -4.34; Al -2.03 1.03 5.78; Al 2.03 1.03 5.78; Al 0.00 5.01 -3.72; Ni 0.00 3.36 -5.45; Ni -2.02 -2.74 -5.44; Ni 2.02 -2.74 -5.44; Al 0.00 4.35 4.83; Al -2.03 -0.06 -6.29; Al 2.03 -0.06 -6.29; Ni 0.00 2.37 6.19; Ni -4.05 -0.40 5.31; Ni 4.05 -0.40 5.31; Ni 0.00 -5.82 3.45; Ni 0.00 1.26 -6.89; Ni -4.04 -1.13 -5.61; Ni 4.04 -1.13 -5.61; Al 0.00 -2.43 6.87; Ni -2.03 -0.95 7.09; Ni 2.03 -0.95 7.09; Ni -2.02 -3.69 6.15; Ni 2.02 -3.69 6.15; Al 0.00 0.34 7.65; Al 0.00 -5.05 5.79; Al 0.00 -3.36 -7.03; Al -2.02 2.72 -7.02; Al 2.03 2.72 -7.02; Ni -4.06 1.26 -6.82; Ni 4.06 1.26 -6.82; Al -2.03 3.65 6.88; Al 2.03 3.65 6.88; Al 0.00 -0.75 -8.15; Ni -2.03 -2.11 -7.76; Ni 2.03 -2.11 -7.76; Ni -2.02 1.46 8.29; Ni 2.03 1.46 8.29; Al -4.05 0.35 7.64; Al 4.05 0.35 7.64; Al 0.00 6.00 -6.28; Ni 0.00 3.97 -7.78; Ni 0.00 5.12 7.10; Ni -2.02 0.68 -8.62; Ni 2.02 0.68 -8.62; Ni 0.00 3.06 8.46; Al -4.05 -0.74 -8.13; Al 4.05 -0.74 -8.13; Ni -2.02 -3.02 8.46; Ni 2.03 -3.02 8.46; Al 0.00 1.99 -9.16; Ni 0.00 -4.62 8.29; Al -2.02 -0.64 9.57; Al 2.03 -0.64 9.57; Ni 0.00 -2.75 -9.55; Al 0.00 -2.58 9.61; Ni 0.00 -5.40 -8.60; Al -4.05 1.98 -9.12; Al 4.05 1.98 -9.12; Al 0.00 1.38 10.16; Ni -2.03 3.34 -9.55; Ni 2.03 3.34 -9.55; Al -2.02 -1.39 -10.07; Al 2.03 -1.39 -10.07; Al -2.02 3.49 9.61; Al 2.03 3.49 9.61; Ni 0.00 -0.06 -10.52; Al 0.00 5.43 9.57; Al -4.05 1.38 10.16; Al 4.05 1.38 10.16; Al 0.00 4.69 -10.08; Ni 0.00 -0.80 11.13; Ni -4.04 -0.05 -10.50; Ni 4.05 -0.05 -10.50; Al -2.02 1.30 -11.00; Al 2.03 1.30 -11.00; Ni -2.02 -2.46 11.19; Ni 2.03 -2.46 11.19; Ni 0.00 3.61 11.19; Ni 0.00 2.66 -11.51; Ni -4.05 -0.80 11.13; Ni 4.05 -0.80 11.13; Al 0.00 -4.78 -10.99; Al 0.00 -2.09 -11.95; Ni -2.02 -3.42 -11.49; Ni 2.03 -3.42 -11.49; Al -2.02 2.68 12.12; Al 2.03 2.68 12.12; Al 0.00 -3.40 12.12; Ni 0.00 1.30 12.58; Ni -2.02 -0.73 -12.47; Ni 2.02 -0.73 -12.47; Al -2.02 -0.16 12.58; Al 2.03 -0.16 12.58; Al -2.02 3.99 -11.95; Al 2.03 3.99 -11.95; Al 0.00 0.63 -12.86; Ni -4.05 1.30 12.58; Ni 4.05 1.30 12.58; Al -4.05 0.63 -12.86; Al 4.05 0.63 -12.86; Ni 0.00 -1.31 13.50; Ni 0.00 5.35 -12.47; Ni -2.02 1.92 -13.36; Ni 2.03 1.92 -13.36; Al 0.00 5.91 12.58; Ni 0.00 -4.16 -13.36; Ni -4.04 -1.31 13.50; Ni 4.05 -1.31 13.50; Al 0.00 3.37 13.83; Al -2.02 -2.71 13.84; Al 2.03 -2.71 13.84"}, "run_times": ["relaxations with the learned potential PET-MAD, which propose the guest's sites, 4 runs (128 to 168 atoms): 260 to 556 s each on 16 vCPUs (AMD EPYC).", "r²SCAN relaxation, 19 runs (128 to 169 atoms): 86 to 455 s each on 8 vCPUs (AMD EPYC).", "r²SCAN single point, with a search for lower electronic states, in the DFT code, 2 runs (128 to 169 atoms): 30 to 68 s each on one H200.", "r²SCAN single point, with a search for lower electronic states, in the DFT code, 8 runs (129 to 169 atoms): 258 to 2,239 s each on 16 vCPUs (AMD EPYC, Intel Xeon).", "PBEsol stresses of the perfect crystal, for its lattice, in the DFT code (2 atoms): 5 s on 16 vCPUs (AMD EPYC).", "PBEsol single point, with a search for lower electronic states, in the DFT code, 3 runs (128 to 169 atoms): 56 to 668 s each on 16 vCPUs (AMD EPYC, Intel Xeon).", "RPBE stresses of the perfect crystal, for its lattice, in the DFT code (2 atoms): 7 s on 16 vCPUs (AMD EPYC).", "RPBE single point, with a search for lower electronic states, in the DFT code, 3 runs (128 to 169 atoms): 88 to 529 s each on 16 vCPUs (AMD EPYC, Intel Xeon).", "PBEsol single point, with a search for lower electronic states, in the DFT code, 4 runs (168 to 169 atoms): 20 to 28 s each on one H200.", "RPBE single point, with a search for lower electronic states, in the DFT code, 3 runs (168 to 169 atoms): 24 to 51 s each on one H200.", "r²SCAN relaxation, 5 runs (168 to 169 atoms): 14 to 21 s each on one H200.", "r²SCAN relaxation, 6 runs (168 to 169 atoms): 14 to 19 s each on one H100.", "r²SCAN single point, with a search for lower electronic states, in the DFT code (168 atoms): 75 s on one H100.", "RPBE single point, with a search for lower electronic states, in the DFT code (168 atoms): 28 s on one H100."]}